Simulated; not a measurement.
{"formula": "MgSc2SnO6", "space_group": "R3", "property": "Seebeck coefficient against doping and temperature", "of": {"carriers": "electrons"}, "method": {"name": "Boltzmann equation at a constant relaxation time, on HSE06's bands with spin–orbit coupling, as our own script fitted them to its levels and r²SCAN's", "program": "The DFT code and BoltzTraP2 26.3.1", "known_error": "In our only tests with gaps over 1 eV in r²SCAN, on three oxides and TiCoSb, whose gaps reach 2.2 eV, it fell short of all 14 measured coefficients, typically by a third."}, "notes": ["BoltzTraP2 interpolated the bands from 131 k-points that symmetry leaves distinct, and misses further points near the edges by about 2 meV.", "Each mass is that of one parabolic band with as many electrons and the same conductivity or Seebeck coefficient.", "The values without an axis are for grains of all orientations side by side.", "While one sign of carrier conducts, the coefficient depends on how the relaxation time changes with energy, and not on its length. The second set of values has scattering in proportion to the density of states, which in doped crystals missed measurements by more, nearly always falling short, and sometimes had the wrong sign.", "The highest power factor is sought among the dopings of 10¹⁷ to 10²¹ per cm³ that give the coefficient the carriers' own sign, and leave the Fermi level within 0.5 eV of the gap.", "Doping only moves the Fermi level in the static crystal's bands, which is crude at 10²¹ per cm³. Phonon drag and polarons are left out, and whether the crystal can be so doped or so heated isn't calculated.", "The remaining notes are on the crystal's structure and ground state.", "The gap in r²SCAN is typically 20 to 30% too narrow, by our tests."], "caution": "Some of these results are doubtful; see the notes after them.", "structure": {"cell": {"a": 5.295, "c": 14.203}, "sites": [["Mg", "3a", 0, 0, 0], ["Sc", "3a", 0, 0, 0.2128], ["Sc", "3a", 0, 0, 0.7119], ["Sn", "3a", 0, 0, 0.5037], ["O", "9b", 0.0024, 0.704, 0.6043], ["O", "9b", 0.009, 0.3074, 0.1055]], "relaxed_in": "r²SCAN", "starting_structure": "a calculated one from the Alexandria database"}, "values": {"net_doping_per_cm3": [1e+18, 1e+19, 1e+20, 1e+21], "seebeck_coefficient_microvolt_per_K": {"300 K": [-410, -219, -73, null], "600 K": [-502, -307, -132, null], "900 K": [-557, -360, -176, null]}, "seebeck_coefficient_with_scattering_by_density_of_states_microvolt_per_K": {"300 K": [-358, -173, -44, null], "600 K": [-449, -255, -88, null], "900 K": [-501, -304, -123, null]}, "seebeck_coefficient_by_axis_microvolt_per_K": {"a": {"300 K": [-410, -219, -73, null], "600 K": [-502, -306, -131, null], "900 K": [-556, -359, -174, null]}, "c": {"300 K": [-411, -220, -73, null], "600 K": [-503, -307, -132, null], "900 K": [-559, -362, -178, null]}}, "conductivity_over_relaxation_time_1e18_per_ohm_m_s": {"300 K": [0.052, 0.51, 4.8, null], "600 K": [0.049, 0.49, 4.6, null], "900 K": [0.046, 0.46, 4.4, null]}, "conductivity_over_relaxation_time_by_axis_1e18_per_ohm_m_s": {"a": {"300 K": [0.05, 0.5, 4.6, null], "600 K": [0.047, 0.47, 4.4, null], "900 K": [0.044, 0.44, 4.2, null]}, "c": {"300 K": [0.055, 0.54, 5.1, null], "600 K": [0.052, 0.51, 4.9, null], "900 K": [0.049, 0.49, 4.7, null]}}, "fermi_level_above_the_conduction_band_bottom_eV": {"300 K": [-0.06, 0.01, 0.14, null], "600 K": [-0.17, -0.05, 0.12, null], "900 K": [-0.31, -0.13, 0.09, null]}, "conductivity_mass_in_electron_masses": {"300 K": [0.54, 0.55, 0.59, null], "600 K": [0.58, 0.58, 0.61, null], "900 K": [0.61, 0.62, 0.65, null]}, "seebeck_mass_in_electron_masses": {"300 K": [0.52, 0.53, 0.54, null], "600 K": [0.54, 0.54, 0.55, null], "900 K": [0.55, 0.55, 0.56, null]}, "highest_power_factor_over_relaxation_time_1e10_W_per_m_K2_s": {"300 K": 2.9, "600 K": 8.0, "900 K": 14}, "doping_at_that_power_factor_per_cm3": {"300 K": 4e+19, "600 K": 9e+19, "900 K": 2e+20}, "seebeck_coefficient_at_that_power_factor_microvolt_per_K": {"300 K": -129, "600 K": -137, "900 K": -144}, "gap_of_these_bands_eV": 5.56}, "ground_state": {"method": "r²SCAN", "program": "dft", "energy_above_hull_meV_per_atom": 41, "magnetic_order": "none"}, "notes_on_the_results": {"notes": ["The bands are r²SCAN's, corrected by a fit to HSE06's own levels at 44 k-points. Near the edges the fit misses a point that is left out of it by about 4 meV, on average.", "The bands have a gap of 5.56 eV, against a gap of 4.55 eV in r²SCAN with spin–orbit coupling.", "Within 0.3 eV of their bottom, the conduction bands have minima at Γ (one valley).", "A null Seebeck coefficient at one doping is where the Fermi level would lie over 0.5 eV beyond the gap, which wasn't calculated."]}, "run_times": {"this_property": ["r²SCAN+SOC single point with band energies, 5 runs (10 atoms, 98 k-points): from 5 s (bands at 17 k-points) to 17 s (bands at 83 k-points) on 16 vCPUs, summing to 47 s.", "r²SCAN+SOC single point with band energies (10 atoms, 98 k-points, bands at 3 k-points): 15 s on 4 vCPUs (Intel Xeon).", "Gaussian-process model of a hybrid's correction to the bands, 3 runs: 1 s each on 4 vCPUs (AMD EPYC), summing to 3 s.", "HSE06+SOC single point with band energies, 2 runs (10 atoms, 50 k-points, light settings): 82 s (bands at 19 k-points) and 3.6 min (bands at 15 k-points) on 16 vCPUs.", "BoltzTraP2, band interpolation and Boltzmann transport (10 atoms, 18 bands, 131 irreducible k-points): 13 s on 4 vCPUs (AMD EPYC).", "BoltzTraP2, band interpolation and search for valleys (10 atoms, 18 bands, 131 irreducible k-points): 3 s on 4 vCPUs (AMD EPYC).", "Together these used 94 vCPU-minutes."]}}